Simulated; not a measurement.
{"formula": "Zn3MnO4", "space_group": "Pmn2_1", "property": "band gap and magnetic moments under pressure", "method": {"name": "r²SCAN+U (U = 1.7 eV on Mn), from cells of slightly less and more volume with the shape and atoms relaxed, at 0 K", "program": "dft", "known_error": "In our tests of r²SCAN on nine mostly stiff crystals without moments, the gap's dE/d ln V was on average 1.0 eV from the measured one and its dE/dP 7 meV per GPa, though a soft crystal's error per GPa can be many times that, and those tests say nothing of a magnet's slopes."}, "notes": ["The remaining notes are on the crystal's structure and ground state.", "In our tests on oxides of divalent Mn or Ni, the gap in r²SCAN with a U was mostly too narrow, by up to 1.8 eV.", "r²SCAN+U can choose the wrong magnetic order, or give one to a crystal that really has none."], "caution": "Some of these results are doubtful; see the notes after them.", "structure": {"cell": {"a": 6.547, "b": 5.672, "c": 5.264}, "sites": [["Zn", "2a", 0, 0.1719, 0], ["Zn", "4b", 0.2494, 0.665, 0.0007], ["Mn", "2a", 0, 0.8353, 0.5005], ["O", "2a", 0, 0.1793, 0.6243], ["O", "2a", 0, 0.8371, 0.1067], ["O", "4b", 0.2434, 0.3379, 0.1253]], "relaxed_in": "r²SCAN+U (U = 1.7 eV on Mn)", "starting_structure": "a calculated one from the Alexandria database"}, "values": {"gap_slope_with_pressure_meV_per_GPa": 0.6, "gap_slope_with_log_volume_eV": -0.08, "least_direct_gap_slope_with_log_volume_eV": -0.08, "log_moment_slope_with_log_volume": 0.0, "hydrostatic_bulk_modulus_GPa": 142}, "ground_state": {"method": "r²SCAN+U", "program": "dft", "energy_above_hull_meV_per_atom": 12, "band_gap_eV": 0.55, "magnetic_order": "ferromagnetic", "kind_of_order_is_decided_in_this_method": false}, "notes_on_the_results": {"notes": ["With 2% less and more volume (steps of 0.02 in ln V), and the shape and atoms relaxed, in the same magnetic order, the pressure changes by +2.97 and −2.72 GPa, which is a bulk modulus of 142 GPa. Each 1% of volume changes a by 0.34%, b by 0.33% and c by 0.33%.", "The r²SCAN+U gap changes by +1 meV when squeezed and by −2 meV when stretched, so dE/d ln V is −0.08 eV and dE/dP is 0.6 meV per GPa.", "The gap stays direct, so the least direct gap has nearly the same slope.", "The integral of the spin density's size, which is 0.63 μB per atom, changes by −0.01% when squeezed and by +0.01% when stretched, so d ln m/d ln V is 0.00. The net moment doesn't change.", "A slope of under 1 eV in the volume is within the method's error, so even its sign is unsure.", "The remaining notes are on the crystal's structure and ground state.", "The magnetic order is undecided, since the lowest states are too close to rank with confidence.", "The gap depends on the order: in r²SCAN+U and on the same k-points, another state, with opposed spins and no net moment, has a gap that is 0.39 eV wider."]}, "run_times": {"this_property": ["r²SCAN+U relaxation in a fixed cell, 6 runs (16 atoms, 200 k-points, spin-polarised): from 30 s (1 step) to 52 s (4 steps) on 16 vCPUs (AMD EPYC), summing to 4.2 min.", "r²SCAN+U single point with band energies, 3 runs (16 atoms, 200 k-points, bands at 42 k-points, spin-polarised): 22 to 26 s each on 16 vCPUs (AMD EPYC), summing to 73 s.", "Together these used 86 vCPU-minutes."]}}